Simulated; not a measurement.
{"material": "amorphous SiO₂/largely crystalline HfO₂ with an oxide layer of 50% Ac and 50% Ge", "family": "dipole layers between amorphous silica and largely crystalline hafnia", "design": {"dopant": "Ge", "codopant": "Ac", "share": 50}, "added_cations_1e14_per_cm2": {"Ac": 3.63, "Ge": 3.63}, "method": "Learned potentials made this structure. NEP89 quenched the two films, and PET-MAD relaxed them, and then, with every mass set to 25 u, melted the middle of the stack at 5000 K, held it at 3200 K for 4.5 ps, cooled it to 1400 K in 9 ps and then to 100 K, and relaxed it. r²SCAN at 500 eV (PAW, Γ point, dipole correction) then relaxed it for up to 12 steps, towards 0.12 eV/Å. Atoms tagged 0 stayed where the potentials put them, and those tagged 2 moved as one body. The undoped stacks' and crystalline oxides' values were calculated beforehand in the DFT code, with the same PAW files. A threshold shift is the vacuum step of a blank, which is the same stack with a layer of HfO₂, less this stack's.", "check_against_measurements": "This method missed its check: for six elements, differences between mean shifts were 0.32 V off, where 0.25 was allowed and predicting no change gives 0.44. That supports a large change's direction, and not its size. The other quantities are unchecked. No measured shift was compared for Ac. No measured shift was compared for Ge.", "limits": "There is no silicon channel, gate metal or fixed charge, and the layer was put at the interface by hand. The potentials have no explicit long-range electrostatics. PET-MAD's energies favour large dipoles more than r²SCAN's do, so it probably exaggerates differences between layers. The slab's free faces can set its gap. The melt's height is fixed by an assumed volume for each oxide, which the added thickness mostly repeats.", "note": "This is one small glass. Its step scatters from glass to glass by 0.6 to 1.2 V, depending on the layer, so only the mean of many is a prediction. A state's shares are as the DFT code divides it among the atoms, and another division would give other shares.", "zero_of_the_shifts": "The blank only adds HfO₂ to HfO₂, which should shift nothing, yet its vacuum step lies 0.26 ± 0.05 V from that of the stack with no layer, for an unknown cause. So the zero of these shifts is unsure by about that much, and those from the blank were mostly more negative than the measured ones.", "threshold_shift_of_all_cells_V": {"mean": -0.442, "standard_error": 0.082, "cells": 124, "mean_from_the_stack_with_no_layer": -0.177}, "r2SCAN": {"vacuum_step_hafnia_less_silica_eV": -0.787, "slab_gap_eV": 4.236, "highest_filled_state_shares": {"O": 0.94, "Si": 0.0, "Hf": 0.02, "Ac": 0.01, "Ge": 0.02}, "lowest_empty_state_shares": {"O": 0.63, "Si": 0.06, "Hf": 0.05, "Ac": 0.05, "Ge": 0.21}, "threshold_shift_V": -0.129, "largest_force_left_eV_per_angstrom": 0.118, "dopants": {"Ac": {"effective_coordination_number": 5.6, "oxygen_bond_angstrom": 2.525, "share_of_its_oxygens_on_Si": 0.24, "share_of_its_oxygens_on_Hf": 0.59}, "Ge": {"effective_coordination_number": 3.92, "oxygen_bond_angstrom": 1.764, "share_of_its_oxygens_on_Si": 0.21, "share_of_its_oxygens_on_Hf": 0.5}}, "Si_O_Si_bridges": 45, "oxygens_on_one_Si": 6, "O_O_bonds": 0}, "structure_from_the_learned_potentials": {"cell_angstrom": [10.5, 10.5, 30.0], "elements": "O O O O O O O O O O Si O O Si O Si O Si Si Si O O Si O Si Si O O O O O O O O O Si Si Si Si O O O O Si Si Si Si O O O O O O Si O Si Si Si O Si Si O O O Si O O O O O O O O O Hf O O Hf O O O O Hf Hf O Hf Hf O O O O O O O Hf Hf Hf O O O Hf O O O O Hf O O O O O Hf Hf O O O O Hf O O O Hf Hf O O Hf Hf O O O Hf O Hf O O Hf Hf O Hf O Hf O O O O O Ac Ge O Ac O O Ac Ge O Ge O Ge O O O O Ac O O O", "tags": "1111110101100110011011001100011111101000000011001010110101000101010000002122121222221111211211111221122111122212122222112121221122222111112122111111111111111111111111", "positions_angstrom": [[2.052, 4.808, 12.42], [4.633, 6.103, 12.93], [9.553, 10.258, 11.172], [1.399, 0.392, 10.103], [10.152, 4.803, 11.236], [8.135, 2.623, 14.803], [4.453, 9.65, 7.067], [9.805, 0.922, 13.626], [8.537, 1.467, 6.618], [8.801, 6.912, 11.248], [3.14, 6.017, 12.183], [7.376, 3.233, 5.305], [0.946, 4.693, 7.307], [3.372, 1.108, 13.167], [5.746, 10.481, 10.826], [6.876, 3.673, 9.229], [5.668, 2.308, 6.83], [5.924, 10.356, 12.422], [1.792, 1.898, 10.548], [7.638, 4.477, 6.346], [7.617, 4.665, 10.295], [6.947, 2.124, 9.761], [7.037, 1.801, 6.09], [3.736, 7.984, 9.126], [9.695, 2.352, 14.489], [10.42, 10.299, 9.81], [4.227, 7.091, 6.719], [0.634, 2.072, 6.899], [2.06, 8.692, 7.2], [9.072, 8.817, 13.244], [3.055, 2.195, 14.287], [3.597, 5.956, 10.607], [7.445, 0.221, 12.809], [0.767, 2.543, 11.594], [9.642, 6.422, 13.819], [10.15, 5.696, 7.331], [8.696, 7.281, 12.831], [1.544, 3.213, 7.636], [5.978, 0.838, 9.477], [6.539, 0.26, 5.713], [0.088, 8.867, 9.033], [5.784, 6.479, 8.696], [7.687, 3.846, 7.844], [4.573, 2.698, 7.956], [5.707, 7.308, 12.596], [4.705, 6.907, 9.843], [0.469, 8.68, 7.451], [9.09, 5.178, 6.206], [5.733, 7.413, 10.984], [5.279, 3.87, 8.871], [2.847, 10.072, 13.606], [10.352, 9.984, 6.675], [3.06, 1.572, 11.594], [9.024, 10.362, 12.697], [9.738, 0.863, 8.805], [0.604, 3.998, 12.258], [5.798, 6.813, 7.088], [9.02, 5.535, 10.359], [4.536, 1.378, 8.912], [9.944, 0.983, 7.205], [3.575, 8.362, 7.537], [7.146, 6.977, 13.275], [6.461, 5.6, 6.259], [1.3, 5.363, 15.222], [6.073, 9.755, 6.93], [5.037, 0.971, 13.207], [9.519, 5.755, 8.824], [6.605, 8.215, 6.778], [3.15, 3.108, 7.295], [6.627, 10.364, 8.346], [1.504, 2.949, 9.224], [10.481, 7.232, 6.934], [4.578, 1.429, 22.877], [1.002, 7.848, 18.825], [1.075, 8.15, 24.267], [1.073, 9.404, 22.684], [4.675, 4.628, 15.822], [6.324, 5.565, 23.167], [3.354, 1.431, 17.138], [1.078, 6.678, 22.879], [6.324, 4.191, 24.637], [8.072, 9.406, 22.684], [9.825, 5.567, 23.167], [4.577, 2.898, 24.269], [6.027, 6.838, 17.064], [1.032, 3.893, 20.477], [9.795, 6.535, 19.304], [9.82, 10.484, 20.974], [8.075, 6.681, 22.877], [2.737, 2.779, 20.831], [7.776, 10.393, 18.869], [1.078, 4.153, 22.687], [8.102, 5.279, 19.04], [9.835, 5.346, 21.028], [2.869, 6.519, 19.296], [1.013, 9.264, 20.54], [2.788, 1.409, 19.309], [2.827, 1.751, 24.694], [2.825, 4.192, 24.645], [1.002, 5.344, 19.061], [8.114, 4.041, 20.628], [9.82, 1.752, 24.694], [2.827, 7.002, 24.695], [6.312, 5.31, 21.016], [4.564, 10.395, 18.889], [6.27, 6.554, 19.275], [9.982, 7.238, 16.65], [6.324, 9.442, 24.642], [8.076, 1.434, 22.868], [4.575, 6.681, 22.875], [2.819, 0.071, 20.953], [9.823, 0.316, 23.168], [4.574, 3.904, 20.592], [6.324, 7.0, 24.694], [9.825, 7.002, 24.693], [4.581, 9.405, 22.682], [4.572, 4.153, 22.686], [2.825, 0.316, 23.167], [6.379, 8.02, 20.732], [2.839, 5.278, 20.974], [1.074, 1.429, 22.884], [4.544, 9.093, 20.59], [4.577, 8.15, 24.267], [9.799, 9.936, 16.821], [2.825, 9.443, 24.636], [8.075, 2.9, 24.263], [6.252, 1.3, 19.276], [6.262, 0.05, 20.997], [8.075, 4.158, 22.681], [6.33, 1.749, 24.691], [8.074, 8.15, 24.268], [9.824, 4.194, 24.638], [6.327, 0.313, 23.166], [1.383, 2.713, 18.673], [6.545, 2.774, 20.602], [0.948, 8.926, 17.133], [8.091, 9.231, 20.527], [0.044, 2.285, 15.878], [1.075, 2.902, 24.271], [4.189, 7.622, 15.042], [2.826, 5.564, 23.171], [9.82, 9.443, 24.639], [1.266, 10.401, 18.768], [9.804, 7.989, 20.683], [7.159, 2.218, 17.731], [9.705, 2.896, 20.223], [6.023, 2.518, 15.637], [2.836, 8.393, 14.171], [4.556, 7.732, 19.087], [9.682, 1.537, 18.084], [4.612, 5.227, 19.101], [5.711, 10.422, 16.327], [2.242, 3.51, 16.168], [4.478, 6.323, 16.311], [2.997, 6.316, 17.254], [0.256, 6.665, 15.152], [2.463, 7.414, 12.722], [4.15, 10.372, 17.087], [2.722, 8.044, 20.734], [10.37, 3.594, 13.642], [5.459, 8.893, 12.992], [8.071, 7.79, 18.805], [7.661, 8.764, 16.657], [2.899, 9.274, 16.696], [4.549, 2.453, 19.145], [1.256, 8.21, 15.054]]}, "structure_after_r2SCAN": {"cell_angstrom": [10.5, 10.5, 30.0], "elements": "O O O O O O O O O O Si O O Si O Si O Si Si Si O O Si O Si Si O O O O O O O O O Si Si Si Si O O O O Si Si Si Si O O O O O O Si O Si Si Si O Si Si O O O Si O O O O O O O O O Hf O O Hf O O O O Hf Hf O Hf Hf O O O O O O O Hf Hf Hf O O O Hf O O O O Hf O O O O O Hf Hf O O O O Hf O O O Hf Hf O O Hf Hf O O O Hf O Hf O O Hf Hf O Hf O Hf O O O O O Ac Ge O Ac O O Ac Ge O Ge O Ge O O O O Ac O O O", "tags": "1111110101100110011011001100011111101000000011001010110101000101010000002122121222221111211211111221122111122212122222112121221122222111112122111111111111111111111111", "positions_angstrom": [[2.004, 4.808, 12.276], [4.496, 6.138, 12.87], [9.53, 10.186, 11.137], [1.382, 0.396, 10.112], [10.093, 4.844, 11.21], [7.961, 2.695, 14.444], [4.453, 9.65, 7.067], [9.746, 0.925, 13.517], [8.537, 1.467, 6.618], [8.664, 6.95, 11.171], [3.037, 6.058, 12.073], [7.376, 3.233, 5.305], [0.946, 4.693, 7.307], [3.334, 1.206, 12.984], [5.695, 10.428, 10.762], [6.876, 3.673, 9.229], [5.668, 2.308, 6.83], [5.881, 10.399, 12.354], [1.744, 1.924, 10.512], [7.638, 4.477, 6.346], [7.583, 4.674, 10.288], [6.949, 2.121, 9.761], [7.037, 1.801, 6.09], [3.736, 7.984, 9.126], [9.521, 2.381, 14.314], [10.417, 10.291, 9.807], [4.227, 7.091, 6.719], [0.634, 2.072, 6.899], [2.06, 8.692, 7.2], [8.834, 8.827, 13.205], [3.041, 2.298, 14.095], [3.577, 5.909, 10.523], [7.393, 0.327, 12.676], [0.684, 2.541, 11.541], [9.464, 6.4, 13.691], [10.15, 5.696, 7.331], [8.512, 7.283, 12.758], [1.544, 3.213, 7.636], [5.978, 0.838, 9.477], [6.539, 0.26, 5.713], [0.088, 8.867, 9.033], [5.784, 6.479, 8.696], [7.687, 3.846, 7.844], [4.573, 2.698, 7.956], [5.568, 7.349, 12.589], [4.683, 6.89, 9.826], [0.469, 8.68, 7.451], [9.09, 5.178, 6.206], [5.648, 7.453, 10.981], [5.279, 3.87, 8.871], [2.731, 10.184, 13.246], [10.352, 9.984, 6.675], [3.081, 1.734, 11.434], [8.939, 10.362, 12.625], [9.738, 0.863, 8.805], [0.563, 4.016, 12.185], [5.798, 6.813, 7.088], [8.966, 5.567, 10.339], [4.536, 1.378, 8.912], [9.944, 0.983, 7.205], [3.575, 8.362, 7.537], [6.992, 6.918, 13.236], [6.461, 5.6, 6.259], [1.348, 5.683, 14.787], [6.073, 9.755, 6.93], [4.989, 1.046, 13.06], [9.519, 5.755, 8.824], [6.605, 8.215, 6.778], [3.15, 3.108, 7.295], [6.627, 10.364, 8.346], [1.504, 2.949, 9.224], [10.481, 7.232, 6.934], [4.248, 1.726, 22.448], [0.749, 8.117, 18.484], [0.746, 8.447, 23.838], [0.743, 9.701, 22.255], [4.319, 4.846, 15.574], [5.995, 5.863, 22.737], [3.031, 1.695, 16.823], [0.748, 6.976, 22.45], [5.994, 4.488, 24.208], [7.742, 9.703, 22.255], [9.495, 5.864, 22.738], [4.248, 3.196, 23.839], [5.721, 7.059, 16.728], [0.722, 4.174, 20.07], [9.492, 6.801, 18.837], [9.5, 10.772, 20.502], [7.745, 6.979, 22.448], [2.439, 3.069, 20.453], [7.397, 10.597, 18.451], [0.749, 4.45, 22.258], [7.793, 5.539, 18.598], [9.502, 5.648, 20.598], [2.537, 6.816, 18.934], [0.708, 9.518, 20.134], [2.48, 1.678, 18.942], [2.497, 2.048, 24.265], [2.495, 4.489, 24.216], [0.698, 5.602, 18.641], [7.798, 4.326, 20.198], [9.491, 2.05, 24.265], [2.497, 7.3, 24.266], [5.997, 5.591, 20.597], [4.233, 10.64, 18.483], [5.962, 6.819, 18.872], [9.848, 7.345, 16.425], [5.995, 9.74, 24.213], [7.746, 1.731, 22.439], [4.246, 6.978, 22.446], [2.495, 0.357, 20.563], [9.493, 0.613, 22.738], [4.263, 4.178, 20.175], [5.994, 7.297, 24.265], [9.495, 7.299, 24.264], [4.252, 9.702, 22.253], [4.243, 4.451, 22.257], [2.495, 0.614, 22.738], [6.066, 8.295, 20.339], [2.514, 5.56, 20.578], [0.745, 1.726, 22.455], [4.241, 9.369, 20.184], [4.247, 8.447, 23.837], [9.5, 10.07, 16.496], [2.496, 9.74, 24.207], [7.746, 3.197, 23.834], [5.929, 1.578, 18.88], [5.934, 0.335, 20.59], [7.746, 4.455, 22.252], [6.0, 2.046, 24.262], [7.745, 8.448, 23.839], [9.494, 4.491, 24.209], [5.998, 0.611, 22.737], [1.054, 2.959, 18.335], [6.231, 3.054, 20.212], [0.691, 9.164, 16.766], [7.768, 9.464, 20.101], [-0.212, 2.328, 15.732], [0.746, 3.199, 23.842], [3.969, 7.818, 14.749], [2.496, 5.861, 22.742], [9.49, 9.741, 24.21], [1.016, 10.631, 18.356], [9.494, 8.265, 20.24], [6.907, 2.51, 17.43], [9.396, 3.18, 19.901], [5.775, 2.831, 15.275], [2.598, 8.554, 13.918], [4.241, 7.997, 18.718], [9.372, 1.672, 17.892], [4.283, 5.487, 18.683], [5.416, 10.752, 15.977], [1.912, 3.679, 15.831], [4.157, 6.534, 16.024], [2.659, 6.712, 16.909], [0.13, 6.815, 14.926], [2.36, 7.499, 12.467], [3.837, 10.659, 16.682], [2.422, 8.331, 20.381], [10.376, 3.616, 13.594], [5.476, 8.954, 12.976], [7.747, 8.033, 18.413], [7.322, 9.035, 16.266], [2.603, 9.595, 16.151], [4.238, 2.706, 18.771], [0.954, 8.436, 14.669]]}, "run_times": ["melt and quench of 2 cells with the learned potential PET-MAD, 64 runs (166 atoms): 2,563 to 6,130 s each on 4 vCPUs (AMD EPYC, Intel Xeon).", "r²SCAN relaxation, 128 runs (166 atoms): 280 to 3,673 s each on 16 vCPUs (AMD EPYC, Intel Xeon).", "HSE06 single point, 4 runs (166 atoms): 729 to 1,142 s each on 16 vCPUs (AMD EPYC)."]}